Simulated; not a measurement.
{"material": "amorphous Ti₀.₈Zr₀.₂O₂ on Ge", "family": "amorphous insulators on silicon, germanium and other cubic channels", "design": {"channel": "Ge", "host": "Ti", "guest": "Zr", "share": 0.2, "nitrogen": 0}, "what": "one cell of amorphous Ti₀.₈Zr₀.₂O₂", "formula": "Ti28Zr7O70", "method": "Quenched from the melt with the learned potential PET-MAD, which also gave the vibrations, and relaxed with its cell in r²SCAN (our DFT code). The gap with vibrations is from one snapshot, so its difference from the gap at rest is noisy. A gap is at Γ. It passes over one filled level for every 20 anions, and up to as many empty ones that are spread over fewer than ten atoms. The number of empty levels that are passed over is 0 in r²SCAN, 0 in HSE06, and in dielectric-dependent PBE0 0 at rest and 1 in the snapshot. So those four gaps may not all end on the same level. With no empty level passed over in each, and the same filled ones, the gaps would be 3.36, 4.55, 5.08 and 4.81 eV. Our DFT code is version 0.2.0, and VASP is version 6.6.1, in our patched build r10. PET-MAD gives forces in two ways, as the gradient of its energy and by a quicker direct prediction, which needn't agree with it. This cell was quenched with the gradient, and the glasses in the method's own check against measurements with the direct forces. The optical permittivity is from r²SCAN in VASP.", "check_against_measurements": {"summary": "This method failed its check, against internal photoemission from one group on 12 channels and photoemission from seven groups on silicon. Between channels, a change in the insulator's conduction edge over the channel's valence edge was 0.68 eV off (root mean square), where 0.5 was allowed and predicting no change gives 0.70. A change of insulator was 0.69 eV off for electrons, against 0.64, and 0.87 for holes, against 0.92. Without silica, both were about twice as far off as predicting no change. Against internal photoemission, the conduction edges of insulators other than silica lay 0.5 eV too low on silicon, on average, and 0.5 eV too high on germanium. Barriers for holes were 0.7 eV too high on average, and Al₂O₃'s and HfO₂'s on silicon 0.9 to 2.3 eV too high. Nine of the alloy channels weren't compared, SiGe among them. The channel's gap, which the barrier for electrons subtracts, is unchecked, as are the density, the permittivity and the bonds.", "properties": {}}, "caveats": ["By our own rule, a cell is partly crystallised if its cations' strongest Bragg peak is over half a perfect crystal's. Glassy ones have 0.15 to 0.4 of it, and some lie between.", "The hybrid's gaps of these glasses can miss those of real films by about 2 eV either way. Silica's is 9.9 eV against a measured 8.9 (Afanas'ev and Stesmans, 2000)."], "quench_ps": 14.4, "partly_crystallised": false, "density_g_cm3": 3.602, "optical_permittivity_zz": 4.429, "gap_ev": {"r2scan": 3.357, "hse06": 4.55, "dielectric_dependent_pbe0": 5.085, "dielectric_dependent_pbe0_with_vibrations": 4.884}, "cations": {"Ti": {"anions_around": 5.25, "median_bond_angstrom": 1.913}, "Zr": {"anions_around": 6.429, "median_bond_angstrom": 2.13}}, "largest_force_left_ev_angstrom": 0.037, "structure_from_learned_potential": {"lattice_angstrom": [[11.289, 0.0, 0.0], [0.0, 11.289, 0.0], [0.0, 0.0, 11.289]], "sites_fractional": [["O", 0.9824, 0.0527, 0.0398], ["Ti", 0.7599, 0.1344, 0.7578], ["Ti", 0.173, 0.8798, 0.7881], ["O", 0.7412, 0.9198, 0.4396], ["Ti", 0.3945, 0.4493, 0.6621], ["O", 0.1155, 0.2544, 0.8679], ["O", 0.0075, 0.5948, 0.5334], ["Ti", 0.2918, 0.0936, 0.5253], ["O", 0.4799, 0.4272, 0.8095], ["O", 0.6397, 0.3625, 0.944], ["Ti", 0.6641, 0.8445, 0.5686], ["O", 0.8507, 0.8898, 0.1767], ["O", 0.2686, 0.7176, 0.4424], ["Ti", 0.2549, 0.6864, 0.0441], ["O", 0.3196, 0.9253, 0.7284], ["O", 0.7164, 0.8481, 0.0043], ["O", 0.7518, 0.6496, 0.2691], ["O", 0.2872, 0.9334, 0.4842], ["O", 0.9379, 0.7616, 0.3812], ["Ti", 0.1081, 0.1306, 0.9868], ["O", 0.5531, 0.181, 0.0275], ["O", 0.7764, 0.8088, 0.6699], ["Ti", 0.2996, 0.6095, 0.3002], ["O", 0.9425, 0.6948, 0.7793], ["O", 0.8329, 0.1669, 0.6124], ["O", 0.7638, 0.1091, 0.0627], ["O", 0.2902, 0.5507, 0.1446], ["Zr", 0.1529, 0.4399, 0.8856], ["O", 0.3049, 0.5613, 0.9188], ["O", 0.9614, 0.5045, 0.2414], ["O", 0.3655, 0.6066, 0.6433], ["Ti", 0.7943, 0.4037, 0.8826], ["Zr", 0.4956, 0.0231, 0.7398], ["Zr", 0.9184, 0.9267, 0.3382], ["O", 0.4561, 0.6714, 0.3058], ["O", 0.3898, 0.3578, 0.0032], ["O", 0.1696, 0.0383, 0.8657], ["O", 0.2777, 0.3518, 0.7627], ["Zr", 0.3489, 0.7955, 0.594], ["O", 0.1685, 0.5274, 0.3779], ["Ti", 0.8372, 0.9781, 0.0166], ["O", 0.1795, 0.1439, 0.6306], ["O", 0.3887, 0.7658, 0.0259], ["O", 0.327, 0.9893, 0.2604], ["O", 0.0746, 0.3005, 0.4246], ["O", 0.4353, 0.2393, 0.2101], ["Ti", 0.6973, 0.2561, 0.0674], ["Ti", 0.2357, 0.1927, 0.7733], ["O", 0.5353, 0.4304, 0.5859], ["O", 0.5088, 0.8755, 0.6209], ["Ti", 0.3765, 0.3898, 0.1746], ["Ti", 0.9405, 0.266, 0.5042], ["O", 0.8284, 0.254, 0.838], ["O", 0.5297, 0.9093, 0.8712], ["Ti", 0.9677, 0.4698, 0.0848], ["Zr", 0.8994, 0.5933, 0.3794], ["O", 0.6218, 0.4849, 0.3738], ["Ti", 0.4947, 0.2597, 0.9083], ["O", 0.2278, 0.7502, 0.2104], ["O", 0.3857, 0.1495, 0.8369], ["Ti", 0.9936, 0.6912, 0.933], ["Zr", 0.9248, 0.5282, 0.6852], ["O", 0.1575, 0.7766, 0.9191], ["O", 0.2727, 0.419, 0.5456], ["O", 0.8285, 0.3448, 0.4139], ["Ti", 0.2177, 0.3665, 0.3873], ["Ti", 0.236, 0.8769, 0.3242], ["O", 0.5981, 0.6978, 0.5219], ["O", 0.6048, 0.1694, 0.7915], ["Ti", 0.46, 0.5133, 0.943], ["O", 0.9525, 0.481, 0.8805], ["O", 0.3757, 0.4558, 0.3281], ["Ti", 0.3054, 0.154, 0.2322], ["Ti", 0.7439, 0.0813, 0.4971], ["O", 0.8896, 0.094, 0.4134], ["Ti", 0.5475, 0.7879, 0.9725], ["Ti", 0.5776, 0.5999, 0.2387], ["Ti", 0.8943, 0.8611, 0.7748], ["O", 0.2214, 0.1299, 0.0944], ["O", 0.4225, 0.1212, 0.6003], ["O", 0.8164, 0.0036, 0.8395], ["O", 0.2307, 0.3203, 0.2258], ["Ti", 0.6357, 0.545, 0.5292], ["O", 0.9564, 0.3621, 0.6251], ["O", 0.6748, 0.2937, 0.2192], ["Ti", 0.7726, 0.7457, 0.1283], ["O", 0.7596, 0.4909, 0.7543], ["O", 0.2835, 0.1936, 0.3989], ["O", 0.0258, 0.9165, 0.7139], ["O", 0.1906, 0.7548, 0.6678], ["Ti", 0.6771, 0.3247, 0.3696], ["O", 0.8739, 0.6456, 0.0468], ["O", 0.6697, 0.0177, 0.6373], ["O", 0.08, 0.3679, 0.0485], ["O", 0.1142, 0.5231, 0.7277], ["O", 0.6375, 0.1846, 0.4403], ["O", 0.0931, 0.9454, 0.3226], ["O", 0.5507, 0.6457, 0.9009], ["Zr", 0.1809, 0.5851, 0.5637], ["O", 0.9382, 0.8455, 0.9386], ["O", 0.6063, 0.7196, 0.127], ["O", 0.5172, 0.5003, 0.1241], ["O", 0.7953, 0.5511, 0.5315], ["O", 0.8296, 0.3787, 0.0544], ["O", 0.0965, 0.5886, 0.015]]}, "structure_after_r2scan": {"lattice_angstrom": [[11.563, -0.136, -0.13], [-0.136, 10.946, 0.002], [-0.13, 0.002, 11.288]], "sites_fractional": [["O", 0.979, 0.0658, 0.0361], ["Ti", 0.7542, 0.1341, 0.7524], ["Ti", 0.1727, 0.8864, 0.7924], ["O", 0.7307, 0.9114, 0.4454], ["Ti", 0.3903, 0.4459, 0.6639], ["O", 0.107, 0.2545, 0.845], ["O", 0.0135, 0.5897, 0.5209], ["Ti", 0.2994, 0.0985, 0.526], ["O", 0.4752, 0.4394, 0.8168], ["O", 0.6443, 0.3683, 0.9394], ["Ti", 0.6603, 0.8403, 0.5791], ["O", 0.8552, 0.8871, 0.1741], ["O", 0.269, 0.7182, 0.4421], ["Ti", 0.2539, 0.6878, 0.0457], ["O", 0.3204, 0.9307, 0.7348], ["O", 0.723, 0.8404, 0.9995], ["O", 0.7572, 0.6285, 0.2598], ["O", 0.29, 0.9356, 0.4852], ["O", 0.9263, 0.756, 0.3811], ["Ti", 0.097, 0.1599, 0.991], ["O", 0.5544, 0.1851, 0.028], ["O", 0.7775, 0.8157, 0.6769], ["Ti", 0.3081, 0.6109, 0.3026], ["O", 0.9455, 0.6967, 0.7742], ["O", 0.8264, 0.168, 0.6082], ["O", 0.7623, 0.1084, 0.0654], ["O", 0.2956, 0.549, 0.1441], ["Zr", 0.1487, 0.4389, 0.8711], ["O", 0.2952, 0.5629, 0.916], ["O", 0.9697, 0.4937, 0.2323], ["O", 0.3598, 0.6071, 0.6453], ["Ti", 0.7898, 0.4115, 0.873], ["Zr", 0.4944, 0.0239, 0.744], ["Zr", 0.92, 0.9244, 0.3388], ["O", 0.4602, 0.6763, 0.3154], ["O", 0.3993, 0.3631, 0.0079], ["O", 0.1704, 0.0452, 0.8688], ["O", 0.278, 0.3538, 0.7685], ["Zr", 0.3439, 0.798, 0.6017], ["O", 0.1744, 0.525, 0.3723], ["Ti", 0.8393, 0.9811, 0.0148], ["O", 0.1879, 0.1404, 0.6292], ["O", 0.3916, 0.7571, 0.0296], ["O", 0.3193, 0.984, 0.2582], ["O", 0.0736, 0.292, 0.4215], ["O", 0.4315, 0.2333, 0.2081], ["Ti", 0.6969, 0.2599, 0.0648], ["Ti", 0.2357, 0.1829, 0.7761], ["O", 0.5277, 0.4213, 0.5964], ["O", 0.5063, 0.8686, 0.6291], ["Ti", 0.381, 0.3908, 0.1789], ["Ti", 0.9386, 0.2621, 0.4924], ["O", 0.8251, 0.2631, 0.8289], ["O", 0.5308, 0.9162, 0.8827], ["Ti", 0.9716, 0.4589, 0.0794], ["Zr", 0.8977, 0.5771, 0.3729], ["O", 0.6249, 0.4822, 0.396], ["Ti", 0.4979, 0.2674, 0.907], ["O", 0.2277, 0.7478, 0.2109], ["O", 0.3902, 0.1534, 0.8378], ["Ti", 0.9914, 0.6854, 0.9309], ["Zr", 0.9256, 0.5297, 0.6707], ["O", 0.1565, 0.7775, 0.9225], ["O", 0.2682, 0.4133, 0.5457], ["O", 0.8393, 0.357, 0.3993], ["Ti", 0.2168, 0.3611, 0.3838], ["Ti", 0.2304, 0.8738, 0.3286], ["O", 0.606, 0.6783, 0.5577], ["O", 0.6061, 0.1726, 0.7939], ["Ti", 0.4468, 0.5248, 0.9492], ["O", 0.9447, 0.4851, 0.8693], ["O", 0.3773, 0.4534, 0.3336], ["Ti", 0.3, 0.1513, 0.2272], ["Ti", 0.7376, 0.0782, 0.4948], ["O", 0.884, 0.093, 0.4144], ["Ti", 0.5523, 0.7922, 0.9852], ["Ti", 0.582, 0.6022, 0.2538], ["Ti", 0.9006, 0.8662, 0.7754], ["O", 0.2166, 0.1328, 0.0871], ["O", 0.4296, 0.1272, 0.6005], ["O", 0.8184, 0.0084, 0.8397], ["O", 0.2323, 0.3204, 0.2216], ["Ti", 0.653, 0.5286, 0.5764], ["O", 0.953, 0.3596, 0.6174], ["O", 0.6709, 0.3162, 0.2102], ["Ti", 0.7756, 0.7403, 0.1259], ["O", 0.7467, 0.4929, 0.7298], ["O", 0.2854, 0.1938, 0.3951], ["O", 0.0294, 0.9241, 0.7155], ["O", 0.1878, 0.757, 0.6676], ["Ti", 0.6841, 0.3333, 0.3638], ["O", 0.8773, 0.6391, 0.0435], ["O", 0.6629, 0.0204, 0.637], ["O", 0.071, 0.338, 0.0367], ["O", 0.1101, 0.5223, 0.7198], ["O", 0.6419, 0.187, 0.4305], ["O", 0.0898, 0.942, 0.3263], ["O", 0.5576, 0.6493, 0.9131], ["Zr", 0.1814, 0.5815, 0.5577], ["O", 0.9404, 0.8459, 0.9384], ["O", 0.6115, 0.7349, 0.1455], ["O", 0.5182, 0.5079, 0.1372], ["O", 0.805, 0.554, 0.5267], ["O", 0.8318, 0.3777, 0.0435], ["O", 0.0941, 0.5763, 0.0108]]}, "run_times": ["r²SCAN and HSE06 on the channel's crystal in our DFT code (8 atoms): 44 s on 16 vCPUs (Intel Xeon).", "melt and quench of the insulator on the channel with PET-MAD, 10 runs (224 atoms): 957 to 1,257 s each on 16 vCPUs (AMD EPYC).", "r²SCAN relaxation of the stack in our DFT code, 10 runs (224 atoms): 175 to 385 s each on 16 vCPUs (AMD EPYC, Intel Xeon).", "melt, quench and vibrations of the glass with PET-MAD, on its energy's gradient, 6 runs (105 atoms): 2,030 to 4,147 s each on 4 vCPUs (AMD EPYC, Intel Xeon).", "r²SCAN relaxation of the glass in our DFT code, 6 runs (105 atoms): 152 to 513 s each on 16 vCPUs (AMD EPYC, Intel Xeon).", "levels of the glass in our DFT code, once with HSE06 and twice with dielectric-dependent PBE0, 6 runs (105 atoms): 256 to 334 s each on 16 vCPUs (AMD EPYC)."]}